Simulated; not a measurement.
{"formula": "Ta4W2Al3C3", "space_group": "C2/c", "property": "orbital make-up of the electronic states", "method": {"name": "r²SCAN, with Löwdin's projections of the states", "program": "our DFT code", "known_error": "In our tests on 61 crystals, our DFT code and VASP agreed within 0.05 eV on a centre and 1 point on a share nine times in ten, but another choice of orbitals often changes a share by 10 to 60% of itself, and typically moves a centre by 0.1 eV, or by 0.3 for an early metal's d and 0.7 for a metal's p."}, "notes": ["Our DFT code projects the states on free atoms' orbitals, made orthogonal by Löwdin's method, and our own script averages over energy, so counts and shares are approximate.", "A shell's centre is the mean energy of the middle 80% of its filled states, over all its element's atoms, and its marks are the means around their 10% and 90% points. Its count includes its share of the bonds, so a formally empty shell has one too.", "Energies are from the Fermi level, and states are counted down to −17 eV. A shell may have gaps between its marks, so its centre is a mean and needn't be a level. Weight in a distant band can pull a mark far out, and the centre too.", "Densities of states are of both spins, and are converged to about 5%, except beside narrow peaks and in dips. Those at the Fermi level are averaged over about 0.1 eV, so beside a steep edge they take in its tail.", "The rest of the states lies in shells that aren't named, such as most elements' outer s, or in no orbital, as between the atoms. Most metals' empty p shells aren't projected on, so their neighbours' counts and shares take in part of that weight.", "These states are calculated without spin–orbit coupling, which would split Ta 5d and W 5d."], "values": {"filled_shells": {"Ta 5d": {"electrons_per_atom": 4.0, "centre_eV": -3.78, "lower_mark_eV": -8.7, "upper_mark_eV": -0.8}, "W 5d": {"electrons_per_atom": 4.9, "centre_eV": -3.74, "lower_mark_eV": -8.2, "upper_mark_eV": -0.7}, "Al 3p": {"electrons_per_atom": 2.2, "centre_eV": -3.85, "lower_mark_eV": -7.8, "upper_mark_eV": -1.8}, "C 2p": {"electrons_per_atom": 3.2, "centre_eV": -5.73, "lower_mark_eV": -7.7, "upper_mark_eV": -3.6}}, "states_at_the_fermi_level_per_eV_per_atom": 0.3, "mean_states_per_eV_per_atom_in_ranges_from_the_fermi_level": {"−1.5 to 0 eV": 0.31, "−0.3 to 0 eV": 0.31, "0 to 0.3 eV": 0.31, "0 to 1.5 eV": 0.51}, "shares_at_the_fermi_level_percent": {"Ta 5d": 49, "W 5d": 34, "Al 3p": 7, "C 2p": 6, "the rest": 5}, "states_at_the_fermi_level_per_eV_per_atom_of_its_element": {"Ta 5d": 0.44, "W 5d": 0.61, "Al 3p": 0.079, "C 2p": 0.067}}, "structure": {"cell": {"a": 9.165, "b": 5.291, "c": 14.055, "beta": 102.59}, "sites": [["Ta", "8f", 0.114, 0.0838, 0.0921], ["Ta", "8f", 0.2196, 0.0833, 0.4078], ["W", "8f", 0.054, 0.417, 0.9131], ["Al", "4e", 0, 0.892, 0.25], ["Al", "8f", 0.1543, 0.4292, 0.2501], ["C", "4c", 0.25, 0.25, 0], ["C", "8f", 0.0841, 0.2479, 0.5]], "relaxed_in": "r²SCAN", "starting_structure": "a calculated one from the Open Quantum Materials Database"}, "ground_state": {"method": "r²SCAN", "program": "our DFT code", "energy_above_hull_meV_per_atom": 87, "magnetic_order": "none"}, "notes_on_the_results": {"notes": ["Within 1.5 eV of the Fermi level the density of states, per eV and atom and averaged over about 0.1 eV, is highest (0.68) at +0.90 eV. Within 1.5 eV of the Fermi level it is lowest (0.25) at −1.40 eV."]}, "run_times": {"this_property": ["Our DFT code, r²SCAN single point with density of states (24 atoms, 8×8×8 k-mesh, 15×15×15 k-mesh for the density of states): 6.1 min on 16 vCPUs (Intel Xeon)."]}}